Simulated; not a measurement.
{"formula": "LaPdCuAl", "space_group": "R3m", "property": "optical response and colour of a metal", "method": {"name": "r²SCAN", "program": "dft", "known_error": "In our tests on 21 metals, its reflectance near 633 nm missed the measured one by 4 percentage points in the median, but by 19 to 28 in copper, TiN and AuAl₂, and in an earlier test by 38 in VN."}, "notes": ["The spectrum is that of independent particles, without local fields or spin–orbit coupling. The free electrons' damping isn't calculated, but taken as 0.1 eV. The transitions between bands are smeared by 0.1 eV, and their lifetimes, which would smooth peaks and dips, are left out.", "A reflectance is a flat surface's at normal incidence, and the colour is that of its mirror reflection in daylight. They and ε are means over polarisations. The film is free-standing and has that mean ε, and the sunlight is AM1.5G. The sphere is far smaller than the wavelength, and a value for a range is a mean over photon energy.", "r²SCAN puts the filled d bands of Cu too high, so any transitions from them begin too low, in a true metal by some tenths of an eV. r²SCAN misplaces the f levels of La, so the transitions from or to them are unreliable.", "The lowest plasmon is taken as the first energy at which ε₁ rises through zero with an ε₂ under 2, or under 5 if that zero is sharp. The strongest peak of energy loss can lie far higher. Over 8 eV ε₁ often grazes zero, so the plasmon can be many eV wide, and another zero could have counted. Its energy hasn't been tested against measurement."], "values": {"unscreened_plasma_energy_of_free_electrons_eV": 4.92, "least_unscreened_plasma_energy_over_polarisations_eV": 3.19, "polarisation_of_plasmon_and_onset": "across c", "lowest_plasmon_eV": 12.18, "interband_onset_eV": null, "reflectance_percent": {"450 nm": 43, "550 nm": 49, "633 nm": 60, "650 nm": 61}, "permittivity_at_633_nm": {"ε1": -6.2, "ε2": 10}, "interband_ε2": {"0.5 eV": 67, "0.75 eV": 32, "1 eV": 19, "1.25 eV": 24, "1.5 eV": 20, "2 eV": 9.6, "3 eV": 9.8, "5 eV": 7.8}, "plasmonic_quality_−ε1/ε2_at_633_nm": 0.6, "colour_CIELAB": {"L*": 76, "a*": 6, "b*": 6, "C*": 9}, "sunlight_absorbed_by_an_opaque_piece_percent": 38, "daylight_through_a_10_nm_film_percent": 41, "width_of_hyperbolic_range_eV": 0.0, "absorption_of_a_small_sphere_in_water_um2_per_um3": {"400 to 700 nm": 25, "700 to 1350 nm": 5.4}, "mean_interband_ε2_from_800_to_2500_nm": 29}, "structure": {"cell": {"a": 4.363, "c": 14.98}, "sites": [["La", "3a", 0, 0, 0], ["Pd", "3a", 0, 0, 0.1994], ["Cu", "3a", 0, 0, 0.8004], ["Al", "3a", 0, 0, 0.4995]], "relaxed_in": "r²SCAN", "starting_structure": "a calculated one from the Alexandria database"}, "ground_state": {"method": "r²SCAN", "program": "dft", "energy_above_hull_meV_per_atom": 37, "magnetic_order": "none"}, "notes_on_the_results": {"notes": ["The free electrons' plasma energy is 4.92 eV (5.6 across c and 3.2 along c). The plasmon is given for light polarised across c, where the crystal conducts best. That polarisation's ε₁ first rises through zero at 3.82 eV, but with an ε₂ of 4.7 that is too damped to count as a plasmon. With such a loss a zero counts only if its width is under a fifth of its energy, and this one's width is 1.15 eV. The lowest zero that is sharp, or has little loss, is the plasmon at 12.18 eV. By axis, the lowest plasmons are: none under 8 eV (a zero at 3.82 eV is too damped) across c and 6.09 eV (a zero at 0.97 eV is too damped) along c.", "For light polarised across c, the ε₂ of the transitions between bands is already over 1 at 0.3 eV, the lowest energy that is looked at, so no onset is given. A clear window, in which it stays under 1 just above the plasmon, is looked for only where the plasmon lies under 5 eV.", "At 633 nm, by axis, ε is −8.0 + 9.1i across c and −2.7 + 13i along c. Depending on the polarisation, it reflects 64% across c and 51% along c, a contrast of 13 points.", "The absorption of a small sphere of it in water has no strong, clear peak between 0.5 and 5 eV, but rises to 65 μm² per μm³ by 5 eV. The sphere's plasmon needs ε₁ near −3.5 and a small ε₂.", "From 2.26 eV to 3.59 eV, ε₁ is negative for one polarisation and positive for another, and that is the widest of several such stretches. But to count as hyperbolic it has to be larger in size than ε₂ in both, and no such range is 0.05 eV wide. Within that stretch it comes nearest at 3.44 eV, where ε is −2.3 + 6.3i across c and 3.3 + 12i along c."]}, "run_times": {"this_property": ["r²SCAN single point with independent-particle optics (4 atoms, 700 k-points, 175-point k-mesh for the optics, 68 bands, k·p interpolation between the k-points): 33 s on 4 vCPUs (AMD EPYC)."]}}